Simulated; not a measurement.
{"formula": "Sr4Ca4Mg", "space_group": "I4/mmm", "property": "relaxed structure and formation energy", "method": {"name": "r²SCAN", "program": "dft", "known_error": "On alloys and other crystals with few anions or none in our tests, it missed measured formation enthalpies by 0.05 eV per atom and volumes by 1.5% on average. Its competing phases and elements may have used any of our builds. Put on one zero, their energies agreed within 0.13 meV per atom in nine of ten, but about one magnetic run in fifty ended in another state."}, "notes": ["A learned potential took the relaxation's first steps, and DFT finished it. No distortion of lower symmetry was looked for, except any that an order of spins or orbitals brings, so the crystal may be unstable against one.", "The hull is built from a list of measured and predicted phases of these elements, in the same method. Most of those were relaxed by a learned potential and then loosely by DFT, which in a few left the potential's cell as it was.", "The states at the Fermi level are averaged over about 0.1 eV.", "The formation energy is relative to fcc Sr (ferromagnetic in r²SCAN, unlike the real metal; the moments lower that metal by about 8 meV per Sr atom), fcc Ca and hcp Mg.", "Our list of phases has no other structure of this formula, so none was compared."], "values": {"formation_energy_eV_per_atom": 0.03, "energy_above_hull_meV_per_atom": 59, "cohesive_energy_eV_per_atom": 1.88, "band_gap_eV": 0.0, "states_at_fermi_level_per_eV_per_atom": 1.27, "unenhanced_sommerfeld_coefficient_mJ_per_K2_per_mol_of_atoms": 3.0, "density_g_per_cm3": 2.16, "volume_Å3_per_atom": 45.81, "magnetic_order": "none", "dimensions_of_bonding": 3, "is_polar": false, "nearest_neighbours_Å": {"Ca–Ca": 3.74, "Sr–Mg": 3.78}, "neighbours": {"Sr": "1 Mg at 3.78 Å, 6 Ca (4 at 3.95 and 2 at 4.09 Å) and 5 Sr (4 at 4.23 and 1 at 4.34 Å) [cuboctahedron]", "Ca": "4 Ca (2 at 3.74 and 2 at 4.27 Å), 2 Mg at 3.94 Å and 6 Sr (4 at 3.95 and 2 at 4.09 Å) [cuboctahedron]", "Mg": "4 Sr at 3.78 Å and 8 Ca at 3.94 Å [cuboctahedron]"}, "lowest_mixture_of_other_formulas": [{"formula": "Sr2Ca", "space_group": "P-3m1", "share_of_atoms": 0.667, "formation_energy_eV_per_atom": -0.01, "structure_is_from": "our own calculations"}, {"formula": "CaMg2", "space_group": "P6_3/mmc", "share_of_atoms": 0.167, "formation_energy_eV_per_atom": -0.131, "structure_is_from": "the Materials Project"}, {"formula": "Ca", "share_of_atoms": 0.167}], "energy_above_that_mixture_meV_per_atom": 59}, "structure": {"cell": {"a": 11.899, "c": 5.824}, "sites": [["Sr", "8i", 0.3178, 0, 0], ["Ca", "8h", 0.3427, 0.3427, 0], ["Mg", "2a", 0, 0, 0]], "relaxed_in": "r²SCAN", "before_relaxation": {"source": "a calculated one from the Alexandria database", "space_group": "I4/mmm", "cell": {"a": 11.823, "c": 5.745}, "sites": [["Sr", "8i", 0.3188, 0, 0], ["Ca", "8h", 0.3421, 0.3421, 0], ["Mg", "2a", 0, 0, 0]]}}, "notes_on_the_results": {"notes": ["No moments survive from a start with parallel spins. The first, coarse run had moments, which died in the relaxation."]}, "run_times": {"relaxation_and_ground_state": ["The learned potential PET-MAD, first guess at the structure, which DFT may not use (9 atoms): 9 s on 4 vCPUs (Intel Xeon).", "r²SCAN single point, 3 runs (9 atoms): from 10 s (81 k-points, light settings) to 25 s (24 k-points, spin-polarised) on 4 vCPUs (AMD EPYC), summing to 58 s.", "r²SCAN relaxation, 3 runs (9 atoms): from 10 s (320 k-points, 2 steps) to 30 s (160 k-points, spin-polarised, 5 steps) on 16 vCPUs (AMD EPYC), summing to 65 s.", "r²SCAN single point with band energies (9 atoms, 160 k-points, bands at 82 k-points): 12 s on 16 vCPUs (AMD EPYC).", "Together these used 25 vCPU-minutes."]}}